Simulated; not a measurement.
{"formula": "EuZn11", "space_group": "I4_1/amd", "property": "Mössbauer parameters", "of": {"nucleus": "151Eu"}, "method": {"name": "r²SCAN", "program": "dft", "known_error": "In our tests its isomer shifts missed 26 measured ones by 1.3 mm/s on average, of a range of 14."}, "notes": ["The parameters are for atoms at rest. Velocities are for the γ ray of 21.54 keV. The coupling is eQVzz, for the ground level's tabulated quadrupole moment Q of +903 mb (Stone, IAEA, INDC(NDS)-0833, 2021).", "The isomer shift is against EuF₃, from the density at the nucleus by a straight line that is fitted to the measured shifts of 26 sites. It spreads the shifts of Eu(II) about half as widely again as they are measured. For Eu(III) it has held only in oxides and a fluoride. Beside Cl and Br, r²SCAN left that ion partly divalent, and its shift 4 mm/s too low. We haven't compared this nucleus's calculated couplings with measured ones.", "Spin–orbit coupling is left out, which can move the gradients at and beside Eu. In our tests it moved some heavy elements' by next to nothing, and Bi's in Bi₂Se₃ by over half.", "The gradients are those of the magnetic state, whose order, uneven filling of the orbitals or slight distortion can give a site a gradient or an asymmetry that the structure's symmetry forbids.", "In a metal, Eu that is really trivalent or of intermediate valence can come out too nearly divalent, with a shift that is several mm/s too low.", "The remaining notes are on the crystal's structure and ground state.", "r²SCAN puts Eu's filled 4f levels too high, which narrows the gap of a compound of divalent Eu or closes it, and its volume can be 5% too small.", "r²SCAN can choose the wrong magnetic order in a metal."], "caution": "The crystal's structure or ground state is in some doubt; see the notes after the results.", "structure": {"origin_choice": 2, "cell": {"a": 10.522, "c": 6.765}, "sites": [["Eu", "4a", 0, 0.75, 0.125], ["Zn", "4b", 0, 0.25, 0.375], ["Zn", "8d", 0, 0, 0.5], ["Zn", "32i", 0.1222, 0.0436, 0.1796]], "relaxed_in": "r²SCAN", "starting_structure": "a calculated one from the Materials Project"}, "values": {"sites": {"Eu": {"isomer_shift_mm_per_s": -9.9, "quadrupole_coupling_mm_per_s": -1.37, "Vzz_1e21_V_per_m2": -1.09, "asymmetry": 0, "Vzz_axis": "along c (towards a neighbouring Zn)"}}}, "ground_state": {"method": "r²SCAN", "program": "dft", "energy_above_hull_meV_per_atom": 0, "magnetic_order": "antiferromagnetic", "kind_of_order_is_decided_in_this_method": false}, "notes_on_the_results": {"notes": ["No hyperfine field is given, since in our tests at Eu and Gd its contact part was 3 to 8 times the whole measured field.", "The remaining notes are on the crystal's structure and ground state.", "The magnetic order is undecided, since the lowest states are too close to rank with confidence."]}, "run_times": {"this_property": ["r²SCAN single point with electric field gradients, 2 runs (24 atoms, spin-polarised): 2.1 min (256 k-points) and 3.1 min (500 k-points) on 16 vCPUs (AMD EPYC)."]}}